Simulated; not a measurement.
{"material": "amorphous SiO₂/largely crystalline HfO₂ with an oxide layer of 75% Pm and 25% Ce", "family": "dipole layers between amorphous silica and largely crystalline hafnia", "design": {"dopant": "Ce", "codopant": "Pm", "share": 75}, "added_cations_1e14_per_cm2": {"Ce": 1.81, "Pm": 5.44}, "method": "Learned potentials made this structure. NEP89 quenched the two films, and PET-MAD relaxed them, and then, with every mass set to 25 u, melted the middle of the stack at 5000 K, held it at 3200 K for 4.5 ps, cooled it to 1400 K in 9 ps and then to 100 K, and relaxed it. r²SCAN in our DFT code at 500 eV (PAW, Γ point, dipole correction) then relaxed it for up to 12 steps, towards 0.12 eV/Å. Atoms tagged 0 stayed where the potentials put them, and those tagged 2 moved as one body. The undoped stacks' and crystalline oxides' values were calculated beforehand in our DFT code, with the same PAW files. A threshold shift is the vacuum step of a blank, which is the same stack with a layer of HfO₂, less this stack's. The learned potential is poor for open 4f shells, so it melted La in place of Pm, and only the DFT relaxation tells the two apart. There Pm is trivalent, with its 4f electrons held in the core, so their levels are left out of the gap.", "check_against_measurements": "This method missed its check: for six elements, differences between mean shifts were 0.32 V off, where 0.25 was allowed and predicting no change gives 0.44. That supports a large change's direction, and not its size. The other quantities are unchecked. No measured shift was compared for Ce. No measured shift was compared for Pm.", "limits": "There is no silicon channel, gate metal or fixed charge, and the layer was put at the interface by hand. The potentials have no explicit long-range electrostatics. PET-MAD's energies favour large dipoles more than r²SCAN's do, so it probably exaggerates differences between layers. The slab's free faces can set its gap. The melt's height is fixed by an assumed volume for each oxide, which the added thickness mostly repeats.", "note": "This is one small glass. Its step scatters from glass to glass by 0.6 to 1.2 V, depending on the layer, so only the mean of many is a prediction. A state's shares are as our DFT code divides it among the atoms, and another division would give other shares.", "caution": "Some of these results are doubtful; see the notes after them.", "zero_of_the_shifts": "The blank only adds HfO₂ to HfO₂, which should shift nothing, yet its vacuum step lies 0.26 ± 0.05 V from that of the stack with no layer, for an unknown cause. So the zero of these shifts is unsure by about that much, and those from the blank were mostly more negative than the measured ones.", "threshold_shift_of_all_cells_V": {"mean": -0.546, "standard_error": 0.064, "cells": 127, "mean_from_the_stack_with_no_layer": -0.279}, "r2SCAN": {"vacuum_step_hafnia_less_silica_eV": -0.887, "slab_gap_eV": 1.415, "highest_filled_state_shares": {"O": 0.93, "Si": 0.0, "Hf": 0.04, "Pm": 0.0, "Ce": 0.03}, "lowest_empty_state_shares": {"O": 0.04, "Si": 0.0, "Hf": 0.0, "Pm": 0.0, "Ce": 0.96}, "threshold_shift_V": -0.657, "largest_force_left_eV_per_angstrom": 0.074, "dopants": {"Ce": {"effective_coordination_number": 6.32, "oxygen_bond_angstrom": 2.295, "share_of_its_oxygens_on_Si": 0.15, "share_of_its_oxygens_on_Hf": 0.85}, "Pm": {"effective_coordination_number": 5.49, "oxygen_bond_angstrom": 2.382, "share_of_its_oxygens_on_Si": 0.54, "share_of_its_oxygens_on_Hf": 0.5}}, "Si_O_Si_bridges": 42, "oxygens_on_one_Si": 12, "O_O_bonds": 0}, "structure_from_the_learned_potentials": {"cell_angstrom": [10.5, 10.5, 30.0], "elements": "O Si Si Si O O O Si O O O O O O O Si O O Si Si O O Si O O Si O O Si O Si O Si O Si O O O Si O O O O O Si Si O O O Si O O O O Si O O Si O O O O O Si O Si O Si Si Si O O O O O Hf O Hf O O Hf Hf Hf Hf Hf O O O Hf O O O O Hf O Hf O O O O O O O O O O O O O Hf O Hf Hf O Hf Hf O O O O Hf Hf O O O Hf O O Hf O Hf Hf Hf O O O Hf O O O O Hf O O Pm O O Pm Pm Ce O O Pm O O Pm Ce O O O O O O Pm O", "tags": "111010100110101011000100100011101000011111101111011010101000010100111010111121111111212121222221221212221222122122211111211122211122221122122121111111111111111111111", "positions_angstrom": [[1.462, 7.954, 16.303], [6.894, 8.226, 10.526], [2.175, 7.942, 14.857], [6.634, 8.382, 7.696], [6.67, 3.073, 13.883], [3.826, 2.789, 9.011], [6.832, 9.254, 11.741], [9.465, 2.589, 8.464], [0.504, 2.255, 8.0], [5.143, 0.112, 13.335], [0.671, 5.568, 12.823], [0.215, 10.23, 7.957], [4.322, 8.233, 12.581], [9.564, 5.928, 6.276], [4.034, 2.493, 14.27], [0.152, 10.073, 6.322], [3.107, 4.793, 18.229], [7.158, 4.598, 11.326], [8.408, 1.641, 6.027], [4.251, 2.934, 7.471], [5.741, 6.997, 7.698], [2.858, 0.052, 12.151], [5.97, 5.375, 7.619], [7.142, 5.053, 6.555], [9.582, 5.293, 10.489], [5.689, 0.572, 6.289], [8.088, 7.968, 7.153], [10.138, 7.206, 8.587], [1.862, 1.235, 11.635], [1.15, 8.202, 13.562], [5.951, 5.313, 10.504], [8.391, 1.663, 7.662], [4.018, 3.167, 10.599], [6.766, 9.087, 9.138], [2.854, 0.858, 6.335], [1.548, 0.157, 5.663], [4.211, 0.313, 5.619], [1.263, 0.811, 10.173], [9.734, 6.874, 10.122], [4.652, 4.701, 13.256], [4.412, 4.759, 10.618], [10.116, 7.95, 18.798], [2.608, 2.729, 11.352], [4.683, 4.481, 7.172], [0.245, 7.069, 12.777], [3.822, 9.638, 13.112], [7.418, 9.708, 14.282], [9.056, 2.727, 10.049], [3.076, 2.492, 6.41], [8.687, 4.04, 10.996], [2.803, 6.465, 14.654], [6.43, 4.784, 9.055], [8.342, 7.573, 10.45], [9.149, 4.119, 8.067], [6.674, 10.277, 12.985], [2.651, 0.53, 7.945], [3.199, 9.236, 14.621], [9.586, 7.378, 7.053], [9.504, 0.503, 5.628], [8.792, 3.213, 5.628], [6.974, 1.133, 5.438], [5.097, 2.562, 11.694], [6.045, 9.573, 6.783], [5.121, 3.148, 13.278], [5.433, 1.809, 7.326], [8.686, 4.574, 6.573], [0.696, 1.425, 12.684], [8.071, 2.421, 13.335], [8.814, 6.918, 15.083], [1.196, 0.878, 8.579], [8.998, 1.935, 14.532], [10.424, 8.464, 6.156], [10.478, 2.67, 19.121], [1.612, 2.642, 20.96], [8.525, 2.707, 20.812], [8.507, 6.715, 19.25], [10.301, 1.263, 22.746], [3.292, 3.906, 20.286], [5.048, 7.885, 20.954], [8.433, 5.307, 20.716], [5.353, 1.383, 19.172], [10.281, 4.103, 20.455], [0.09, 9.104, 20.495], [6.587, 9.1, 20.428], [6.801, 5.042, 24.135], [1.621, 5.086, 20.375], [5.052, 8.994, 24.5], [5.141, 2.648, 20.884], [5.052, 7.626, 23.029], [1.218, 1.19, 17.392], [3.296, 3.791, 22.549], [6.801, 6.51, 22.74], [10.304, 3.791, 22.552], [10.3, 5.04, 24.138], [3.299, 1.262, 22.744], [8.649, 1.685, 18.819], [5.048, 3.744, 24.5], [1.553, 8.99, 24.501], [7.623, 1.064, 12.509], [10.3, 6.51, 22.745], [4.723, 10.142, 19.926], [1.553, 3.744, 24.512], [1.55, 0.933, 24.562], [8.551, 0.937, 24.56], [6.834, 2.854, 18.779], [8.547, 6.188, 24.559], [6.808, 3.789, 22.552], [5.052, 0.935, 24.554], [5.142, 4.638, 16.544], [5.051, 2.376, 23.028], [6.808, 9.039, 22.546], [1.44, 1.202, 19.467], [1.55, 7.625, 23.026], [1.55, 6.187, 24.559], [8.551, 7.627, 23.027], [10.477, 2.058, 16.014], [7.012, 5.543, 18.44], [9.016, 2.855, 17.116], [5.23, 1.043, 17.232], [1.523, 7.69, 20.876], [10.301, 10.287, 24.132], [3.198, 8.851, 20.343], [1.752, 9.477, 18.815], [5.002, 5.064, 20.034], [3.302, 6.511, 22.744], [6.803, 10.29, 24.131], [10.303, 9.04, 22.545], [9.995, 0.247, 19.548], [6.779, 4.097, 20.399], [8.545, 8.107, 20.874], [1.55, 2.378, 23.036], [8.553, 2.38, 23.033], [3.3, 10.287, 24.131], [8.556, 3.745, 24.51], [5.274, 7.483, 16.65], [0.22, 7.577, 11.217], [3.3, 5.039, 24.136], [6.804, 1.261, 22.741], [7.133, 0.386, 19.608], [5.052, 6.187, 24.562], [8.554, 8.994, 24.502], [4.944, 6.039, 18.018], [3.3, 9.039, 22.544], [3.443, 7.338, 18.876], [3.582, 2.746, 16.61], [7.283, 6.43, 14.865], [8.92, 8.259, 16.027], [5.114, 6.784, 14.261], [7.534, 4.388, 16.338], [0.106, 9.525, 17.179], [0.306, 0.129, 15.273], [1.439, 3.273, 15.539], [6.766, 9.443, 16.654], [5.914, 6.923, 10.691], [8.726, 0.274, 17.263], [2.203, 4.267, 13.63], [1.534, 6.414, 18.531], [9.488, 5.643, 15.778], [9.323, 7.381, 13.538], [10.07, 5.402, 18.801], [8.979, 3.44, 12.474], [1.71, 10.362, 20.997], [3.333, 2.187, 19.046], [9.813, 10.16, 13.437], [7.062, 8.174, 18.743]]}, "structure_after_r2SCAN": {"cell_angstrom": [10.5, 10.5, 30.0], "elements": "O Si Si Si O O O Si O O O O O O O Si O O Si Si O O Si O O Si O O Si O Si O Si O Si O O O Si O O O O O Si Si O O O Si O O O O Si O O Si O O O O O Si O Si O Si Si Si O O O O O Hf O Hf O O Hf Hf Hf Hf Hf O O O Hf O O O O Hf O Hf O O O O O O O O O O O O O Hf O Hf Hf O Hf Hf O O O O Hf Hf O O O Hf O O Hf O Hf Hf Hf O O O Hf O O O O Hf O O Pm O O Pm Pm Ce O O Pm O O Pm Ce O O O O O O Pm O", "tags": "111010100110101011000100100011101000011111101111011010101000010100111010111121111111212121222221221212221222122122211111211122211122221122122121111111111111111111111", "positions_angstrom": [[1.815, 7.991, 16.213], [6.967, 8.207, 10.512], [2.504, 8.036, 14.755], [6.634, 8.382, 7.696], [6.981, 3.03, 13.826], [3.826, 2.789, 9.011], [7.03, 9.261, 11.704], [9.465, 2.589, 8.464], [0.504, 2.255, 8.0], [5.356, 0.287, 13.209], [1.014, 5.592, 12.789], [0.215, 10.23, 7.957], [4.67, 8.342, 12.636], [9.564, 5.928, 6.276], [4.347, 2.767, 14.2], [0.152, 10.073, 6.322], [3.622, 4.942, 18.074], [7.278, 4.6, 11.29], [8.408, 1.641, 6.027], [4.251, 2.934, 7.471], [5.741, 6.997, 7.698], [3.076, 0.061, 12.046], [5.97, 5.375, 7.619], [7.142, 5.053, 6.555], [9.721, 5.275, 10.479], [5.689, 0.572, 6.289], [8.088, 7.968, 7.153], [10.138, 7.206, 8.587], [1.954, 1.169, 11.631], [1.421, 8.218, 13.495], [5.999, 5.296, 10.538], [8.391, 1.663, 7.662], [4.08, 3.154, 10.602], [6.766, 9.087, 9.138], [2.854, 0.858, 6.335], [1.548, 0.157, 5.663], [4.211, 0.313, 5.619], [1.347, 0.824, 10.155], [9.812, 6.859, 10.125], [5.173, 4.899, 13.146], [4.427, 4.764, 10.629], [10.656, 8.096, 18.656], [2.71, 2.694, 11.424], [4.683, 4.481, 7.172], [0.522, 7.072, 12.706], [4.072, 9.75, 13.056], [7.486, 9.645, 14.259], [9.086, 2.709, 10.044], [3.076, 2.492, 6.41], [8.8, 4.042, 10.98], [3.26, 6.604, 14.573], [6.43, 4.784, 9.055], [8.399, 7.514, 10.44], [9.149, 4.119, 8.067], [6.856, 10.292, 12.93], [2.651, 0.53, 7.945], [3.416, 9.397, 14.551], [9.586, 7.378, 7.053], [9.504, 0.503, 5.628], [8.792, 3.213, 5.628], [6.974, 1.133, 5.438], [5.272, 2.646, 11.64], [6.045, 9.573, 6.783], [5.481, 3.294, 13.19], [5.433, 1.809, 7.326], [8.686, 4.574, 6.573], [0.748, 1.156, 12.644], [8.384, 2.366, 13.301], [9.132, 6.976, 15.035], [1.196, 0.878, 8.579], [9.302, 1.903, 14.511], [10.424, 8.464, 6.156], [11.015, 2.82, 19.006], [2.196, 2.788, 20.795], [9.06, 2.87, 20.654], [9.04, 6.863, 19.072], [10.866, 1.428, 22.584], [3.839, 4.06, 20.128], [5.601, 8.067, 20.796], [8.948, 5.474, 20.543], [5.884, 1.549, 18.98], [10.829, 4.263, 20.307], [0.64, 9.265, 20.346], [7.141, 9.27, 20.271], [7.366, 5.208, 23.973], [2.18, 5.239, 20.239], [5.617, 9.16, 24.338], [5.69, 2.8, 20.709], [5.617, 7.792, 22.867], [1.688, 1.392, 17.21], [3.861, 3.957, 22.387], [7.365, 6.675, 22.578], [10.869, 3.957, 22.39], [10.865, 5.206, 23.976], [3.864, 1.428, 22.582], [9.187, 1.824, 18.652], [5.613, 3.91, 24.338], [2.118, 9.156, 24.339], [7.945, 0.983, 12.516], [10.865, 6.676, 22.583], [5.273, 10.281, 19.673], [2.118, 3.909, 24.35], [2.115, 1.099, 24.4], [9.115, 1.102, 24.398], [7.394, 3.023, 18.582], [9.112, 6.354, 24.397], [7.373, 3.955, 22.39], [5.617, 1.1, 24.392], [5.625, 4.725, 16.429], [5.616, 2.541, 22.866], [7.373, 9.204, 22.384], [1.985, 1.367, 19.287], [2.115, 7.791, 22.864], [2.114, 6.353, 24.397], [9.116, 7.793, 22.865], [11.009, 2.197, 15.77], [7.558, 5.701, 18.21], [9.594, 2.955, 16.944], [5.752, 1.218, 17.046], [2.081, 7.854, 20.7], [10.866, 10.453, 23.97], [3.763, 9.02, 20.17], [2.303, 9.648, 18.635], [5.561, 5.213, 19.862], [3.867, 6.677, 22.582], [7.368, 10.456, 23.969], [10.868, 9.205, 22.383], [10.548, 0.39, 19.37], [7.332, 4.225, 20.25], [9.094, 8.26, 20.704], [2.115, 2.544, 22.874], [9.118, 2.545, 22.871], [3.865, 10.452, 23.969], [9.121, 3.911, 24.348], [5.757, 7.634, 16.482], [0.362, 7.565, 11.153], [3.864, 5.205, 23.974], [7.369, 1.427, 22.579], [7.653, 0.576, 19.507], [5.617, 6.353, 24.4], [9.119, 9.159, 24.34], [5.48, 6.168, 17.863], [3.865, 9.204, 22.382], [3.999, 7.487, 18.722], [4.05, 2.954, 16.496], [7.654, 6.346, 14.805], [9.257, 8.428, 15.81], [5.558, 6.934, 14.241], [7.991, 4.44, 16.277], [0.569, 9.685, 17.079], [0.715, 0.208, 15.2], [1.954, 3.462, 15.345], [7.189, 9.603, 16.608], [5.976, 6.913, 10.698], [9.118, 0.339, 17.19], [2.753, 4.558, 13.566], [2.071, 6.577, 18.406], [9.858, 5.783, 15.819], [9.6, 7.395, 13.463], [10.63, 5.562, 18.689], [9.192, 3.454, 12.436], [2.266, 10.523, 20.822], [3.876, 2.354, 18.846], [9.912, 10.042, 13.623], [7.587, 8.334, 18.583]]}, "notes_on_the_results": {"known_limit": "Where our DFT code holds a lanthanide's 4f shell in the core, it uses pslibrary's PAW files with an added f projector. That projector was set by agreement with VASP, so a repeat in VASP isn't wholly independent. "}, "run_times": ["melt and quench of 2 cells with the learned potential PET-MAD, 64 runs (165 atoms): 2,588 to 6,067 s each on 4 vCPUs (AMD EPYC, Intel Xeon).", "r²SCAN relaxation in our DFT code, 128 runs (165 atoms): 529 to 2,604 s each on 16 vCPUs (AMD EPYC, Intel Xeon).", "HSE06 single point in our DFT code, 4 runs (165 atoms): 817 to 1,322 s each on 16 vCPUs (AMD EPYC, Intel Xeon)."]}